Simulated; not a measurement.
{"formula": "Li2Si2O5", "space_group": "Ccc2", "property": "piezoelectric response", "method": {"name": "r²SCAN, from the Berry phases and stresses of strained cells, the Born charges and the vibrations at Γ, at 0 K", "program": "dft", "known_error": "In our tests of r²SCAN on three crystals like wurtzite, d₃₃ was 2 to 20% from the measured one, and a soft crystal's coefficients, or those whose electrons' and atoms' parts largely cancel, can be much further off."}, "notes": ["The coefficients are the independent ones of one domain, in Voigt's notation, with x along a and y in the plane of a and b. e is for a held strain, and d for a free crystal. Both change sign in the inverted crystal.", "The remaining notes are on the crystal's structure and ground state.", "The gap in r²SCAN is typically 20 to 30% too narrow, by our tests."], "values": {"largest_longitudinal_e_C_per_m2": 0.63, "largest_longitudinal_d_pC_per_N": 5.7, "largest_shear_d_pC_per_N": 8.1, "size_of_hydrostatic_d_pC_per_N": 0.2, "largest_longitudinal_g_mV_m_per_N": 108, "largest_thickness_coupling_k2_percent": 5.3, "largest_shear_thickness_coupling_k2_percent": 7.3, "largest_clamped_film_e31f_C_per_m2": 0.55, "largest_harvesting_figure_GPa": 6.2, "e_C_per_m2": {"e15": 0.2, "e24": 0.14, "e31": 0.39, "e32": 0.31, "e33": -0.63}, "d_pC_per_N": {"d15": 2.9, "d24": 3.5, "d31": 4.0, "d32": 1.5, "d33": -5.7}, "elastic_constants_GPa": {"C11": 127, "C12": 67.9, "C13": 40.0, "C22": 179, "C23": 41.3, "C33": 150, "C44": 40.7, "C55": 68.4, "C66": 58.0}}, "structure": {"cell": {"a": 5.805, "b": 14.633, "c": 4.779}, "sites": [["Li", "8d", 0.1518, 0.0572, 0], ["Si", "8d", 0.1557, 0.3521, 0.5021], ["O", "4c", 0.25, 0.25, 0.5604], ["O", "8d", 0.0942, 0.3626, 0.1664], ["O", "8d", 0.169, 0.0713, 0.5972]], "relaxed_in": "r²SCAN", "starting_structure": "a measured one from the Crystallography Open Database"}, "ground_state": {"method": "r²SCAN", "program": "dft", "energy_above_hull_meV_per_atom": 0, "magnetic_order": "none"}, "notes_on_the_results": {"notes": ["The longitudinal e is largest in size along c, at −0.63 C/m². Of that, +0.29 comes from the electrons with the atoms held, and −0.92 from the atoms' shifts, to which the vibration at 934 cm⁻¹ (78% O and 22% Si, by kinetic energy) gives −0.48.", "A plate's most nearly longitudinal thickness vibration has a coupling k² of up to 5.3%, with the plate's normal along c. Along it, the static permittivity with the cell held is 5.3, and the stiffness against stretching is 150 GPa. A shear thickness vibration's k² is up to 7.3%, with the normal along (x, y, z) = (0.56, 0.00, 0.83). Its motion is along (x, y, z) = (0.83, 0.00, −0.56), with an e of 0.43 C/m² in size and a stiffness at zero field of 51.7 GPa. The static permittivity along that normal is 5.1.", "In a film that its substrate holds in the plane, the transverse coefficient e₃₁,f, which is the charge on its faces for a stretch in the plane, is up to 0.55 C/m² in size, with the film's normal along c. With that normal, e₃₁,f is +0.55 C/m² for a stretch along (x, y, z) = (1.00, 0.00, 0.00), against +0.49 for one across that. Of the +0.55, −0.28 comes from the electrons with the atoms held, and +0.83 from the atoms' shifts, to which the vibration at 934 cm⁻¹ (78% O and 22% Si, by kinetic energy) gives +0.60. The harvesting figure e₃₁,f²/ε is up to 6.2 GPa, with the normal along c, where the film's relative permittivity is 5.6.", "In size, the largest longitudinal d is 5.7 pC/N, along c. The largest voltage coefficient g of a plate with electrodes on its faces, which is d over the free crystal's permittivity, both along its normal, is 108 mV m/N, along c. The largest shear coefficient of any cut is 8.1 pC/N in size, with the field along (x, y, z) = (0.54, 0.00, 0.84), and the shear in a plane that contains the field. The hydrostatic coefficient, which is the polarisation that an equal pressure on all sides gives, is 0.2 pC/N in size. For a field along the polar axis, in whichever sense gives the larger result, the least of the three principal strain coefficients is −4.0 pC/N."]}, "run_times": {"this_property": ["r²SCAN DFPT Γ-point phonons, permittivity and Born charges with their ground state (18 atoms, 48 k-points, further k-points of its own for the field's response): 1.8 min on 4 vCPUs (Intel Xeon Platinum 8259CL).", "r²SCAN single point with Berry-phase polarisation, 7 runs (18 atoms, 150 k-points): 17 to 21 s each on 4 vCPUs (Intel Xeon), summing to 2.4 min.", "Together these used 17 vCPU-minutes."]}}